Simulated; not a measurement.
{"formula": "Sc6Sn2O", "space_group": "P-3m1", "property": "electron–phonon coupling and superconductivity", "method": {"name": "An attempt at harmonic phonons and their coupling to the electrons by linear response in r²SCAN, without spin–orbit coupling, and then at the isotropic Eliashberg equations, with an assumed μ* of 0.13, the conventional value (arXiv:cond-mat/9604124), which we take at the phonons' root mean square energy", "program": "dft", "known_error": "In our tests on 39 superconductors it gave 0.3 to 5.5 times the measured transition temperature, and typically 1.3 times, on 20 its λ was typically 1.5 times the value inferred from experiment, and a few metals that hardly superconduct, or don't, got transitions of up to 12 K."}, "notes": ["Spin fluctuations are left out, and if they are strong here they would lower the transition, or remove it.", "The remaining notes are on the crystal's structure and ground state.", "r²SCAN can give a metal moments that are too large, or that the real one lacks, and can choose the wrong order."], "caution": "Some of these results are doubtful; see the notes after them.", "structure": {"cell": {"a": 6.312, "c": 5.197}, "sites": [["Sc", "6i", 0.1662, 0.8338, 0.2519], ["Sn", "2d", "1/3", "2/3", 0.7468], ["O", "1a", 0, 0, 0]], "relaxed_in": "r²SCAN", "starting_structure": "a calculated one from the Alexandria database"}, "values": {"electron_phonon_coupling_lambda": null, "superconducting_temperature_K": null}, "ground_state": {"method": "r²SCAN", "program": "dft", "energy_above_hull_meV_per_atom": 6, "magnetic_order": "ferromagnetic", "kind_of_order_is_decided_in_this_method": false}, "notes_on_the_results": {"notes": ["No value is given. The ground state has moments, which a run in PBEsol didn't keep, and this calculation is of the crystal without them.", "The run's numbers follow all the same. They may be far off.", "The DFT code relaxed the crystal again in r²SCAN, where its volume is 0.6% smaller. Linear response gave its harmonic phonons and their coupling to the electrons, on a mesh that stands for a supercell 12 Å wide. The electrons' smearing of 0.4 eV, with which the phonons were calculated, can hide a weak charge-density wave. For the sums over the Fermi surface, the phonons and their coupling were interpolated onto a much denser mesh.", "Coupling: λ = 0.41, with 1.04 states per eV per atom at r²SCAN's Fermi level. The phonons that couple have a logarithmic mean of 21.8 meV and a root mean square of 25.4 meV, so λ⟨ω²⟩ = 266 meV². That product goes inversely as the mass of the atoms that move, so it weighs light atoms most, and compares the strength of scattering only between crystals of like masses. The highest phonon is 47.9 meV.", "Phonons under 22.5 meV give half of λ. By wavevector, the 41% of the zone that couples most strongly gives half. The three lowest of the 27 branches give 9%. By the atoms that move, Sc gives 0.30, Sn gives 0.08 and O gives 0.04.", "Transition: the isotropic Eliashberg equations give 0.52 K with an assumed repulsion of μ* = 0.13 at the phonons' root mean square energy, 1.2 K with 0.10 and 0.18 K with 0.16. McMillan's formula gives 0.59 K, and Allen and Dynes's 0.60 K.", "The anisotropic equations, which let the gap vary over the Fermi surface as it can in a clean crystal, and follow the density of states away from the Fermi level, give 0.83 K. At a quarter of that temperature, the middle 90% of the states at the Fermi level have gaps of 0.071 to 0.164 meV, a spread of 81% of their mean. With a transition under 1 K, that spread is unsure, and isn't among the values.", "The coupling makes the electrons 1 + λ = 1.41 times as heavy, and with that their heat capacity over the temperature is γ = 31.29 mJ/(mol K²) per formula unit. The bands alone give a plasma energy of E = 2.6 eV and a Fermi speed of v = 0.22 × 10⁶ m/s, in the mean over directions. Without defects, the London penetration depth is then ħc√(1 + λ)/E = 90 nm. Mitrović's fit gives a superconducting gap of Δ = 0.079 meV for the isotropic transition, and so a coherence length of ħv/(πΔ(1 + λ)) = 417 nm.", "With an eighth of the points on the mesh for the Fermi surface, λ comes out within 1%, and the transition within 0.1 K. The density of states on the mesh for the Fermi surface is 4% below the converged one, so λ is probably about as much too low. The figure that is given for the states at the Fermi level is the converged one, and not the mesh's. The phonons' own mesh wasn't refined. The phonons were calculated directly at none of the wavevectors that would double the primitive cell, so an instability there could be missed.", "The remaining notes are on the crystal's structure and ground state.", "The magnetic order is undecided, since the lowest states are too close to rank with confidence."]}, "run_times": {"this_property": ["r²SCAN single point, 2 runs (9 atoms): 6 s (80 k-points) and 15 s (576 k-points) on 4 vCPUs (AMD EPYC).", "r²SCAN relaxation (9 atoms, 243 k-points, 6 steps): 8 s on 16 vCPUs (AMD EPYC).", "r²SCAN DFPT electron–phonon coupling with its ground state, Boltzmann resistivity and Eliashberg equations (9 atoms, 243 k-points, 9-point q-mesh, 4,608-point fine k- and q-mesh): 2.4 h on 60 vCPUs (Intel Xeon).", "Together these used 142 vCPU-hours."]}}